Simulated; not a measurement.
{"formula": "K2CeUN4", "space_group": "P2/m", "property": "relaxed structure and formation energy", "method": {"name": "r²SCAN", "program": "dft", "known_error": "On compounds of Pa to Cm in our tests, with or without rVV10, it missed over 50 measured formation enthalpies by 0.07 to 0.08 eV per atom and 147 volumes by 2.2% on average. Its competing phases and elements may have used any of our builds. Put on one zero, their energies agreed within 0.13 meV per atom in nine of ten, but about one magnetic run in fifty ended in another state."}, "notes": ["A learned potential took the relaxation's first steps, and DFT finished it. No distortion of lower symmetry was looked for, except any that an order of spins or orbitals brings, so the crystal may be unstable against one.", "The values with spin–orbit coupling rest on a further run, with no atom moved. All the others leave it out. With Pa to Cm we haven't tested the coupling's effect on the formation energy against measurement, and it can differ much between functionals and between programs.", "The hull is built from a list of measured and predicted phases of these elements, in the same method. Most of those were relaxed by a learned potential and then loosely by DFT, which in a few left the potential's cell as it was.", "In our tests the cohesive energies of Th to Cm missed by up to 1 eV per atom.", "A label such as K1 counts that element's sites, in the structure's order.", "The formation energy is relative to bcc K, fcc Ce, α-U and N₂ molecules.", "Our list of phases has no other structure of this formula, so none was compared.", "In our tests against measurement, r²SCAN bound U₂N₃ too strongly, by 0.12 to 0.15 eV per atom, though it had UN's formation energy right.", "Uranium has no stable isotope, so this crystal is radioactive.", "The gap in r²SCAN is typically 20 to 30% too narrow, by our tests.", "With spin–orbit coupling a gap in r²SCAN is usually too narrow, so it needn't be nearer the real one than the gap without."], "structure": {"cell": {"a": 6.127, "b": 3.595, "c": 6.648, "beta": 107.46}, "sites": [["K", "1a", 0, 0, 0], ["K", "1e", 0.5, 0.5, 0], ["Ce", "1f", 0, 0.5, 0.5], ["U", "1g", 0.5, 0, 0.5], ["N", "2m", 0.2513, 0, 0.6606], ["N", "2n", 0.2931, 0.5, 0.3365]], "relaxed_in": "r²SCAN", "before_relaxation": {"source": "a calculated one from the Alexandria database", "space_group": "P2/m", "cell": {"a": 6.17, "b": 3.603, "c": 6.695, "beta": 107.54}, "sites": [["K", "1a", 0, 0, 0], ["K", "1e", 0.5, 0.5, 0], ["Ce", "1f", 0, 0.5, 0.5], ["U", "1g", 0.5, 0, 0.5], ["N", "2m", 0.249, 0, 0.6593], ["N", "2n", 0.2953, 0.5, 0.338]]}}, "values": {"formation_energy_eV_per_atom": -1.176, "energy_above_hull_meV_per_atom": 0, "cohesive_energy_eV_per_atom": 4.96, "band_gap_eV": 1.28, "gap_is_direct": false, "least_direct_gap_eV": 1.39, "density_g_per_cm3": 6.09, "volume_Å3_per_atom": 17.46, "magnetic_order": "none", "formation_energy_with_spin_orbit_eV_per_atom": -1.203, "band_gap_with_spin_orbit_eV": 1.08, "least_direct_gap_with_spin_orbit_eV": 1.18, "dimensions_of_bonding": 3, "is_polar": false, "nearest_neighbours_Å": {"U–N": 2.11, "Ce–N": 2.36, "K–N": 2.88}, "neighbours": {"K1": "6 N (4 at 3.01 and 2 at 3.09 Å) [KN₆ octahedron, angles 73 to 107°]", "K2": "6 N (2 at 2.88 and 4 at 2.93 Å)", "Ce": "6 N (2 at 2.36 and 4 at 2.40 Å), 4 U at 3.55 Å and 2 Ce at 3.59 Å", "U": "6 N (2 at 2.11 and 4 at 2.28 Å), 4 Ce at 3.55 Å and 2 U at 3.59 Å [UN₆ octahedron, angles 76 to 104°]", "N1": "1 U at 2.11 Å, 2 Ce at 2.40 Å and 3 K (2 at 2.93 and 1 at 3.09 Å)", "N2": "2 U at 2.28 Å, 1 Ce at 2.36 Å and 3 K (1 at 2.88 and 2 at 3.01 Å)"}, "shortest_distances_of_other_pairs_Å": {"K–K": 3.55, "K–Ce": 3.78, "K–U": 3.78}, "lowest_mixture_of_other_formulas": [{"formula": "KUN2", "space_group": "R-3m", "share_of_atoms": 0.5, "formation_energy_eV_per_atom": -1.244, "structure_is_from": "our own calculations"}, {"formula": "KCe2N3", "space_group": "P6_3/mmc", "share_of_atoms": 0.375, "formation_energy_eV_per_atom": -1.281, "structure_is_by_analogy": true}, {"formula": "KN2", "space_group": "C2/m", "share_of_atoms": 0.094, "formation_energy_eV_per_atom": -0.21, "structure_is_from": "Alexandria"}, {"formula": "K", "share_of_atoms": 0.031}], "energy_above_that_mixture_meV_per_atom": -54}, "notes_on_the_results": {"notes": ["Through its 6 N, Ce shares edges with 2 Ce and 4 U. Through its 6 N, U shares edges with 4 Ce and 2 U. That count leaves out K.", "The relaxed crystal is itself among the listed phases, one from Alexandria.", "No moments survive from a start with parallel spins.", "The band gap is indirect, from Γ to the zone-boundary point k = (0, 0, 0.5). The least direct gap lies at a point near k = (0.06, 0, 0.28). Here k is in the reciprocal axes of the conventional cell."]}, "run_times": {"relaxation_and_ground_state": ["The learned potential PET-OMat, first guess at the structure, which DFT may not use (8 atoms): 11 s on 4 vCPUs (AMD EPYC).", "r²SCAN single point, 3 runs (8 atoms): from 4 s (48 k-points) to 16 s (280 k-points) on 4 vCPUs, summing to 28 s.", "r²SCAN relaxation (8 atoms, 72 k-points, 8 steps): 1.9 min on 4 vCPUs (Intel Xeon).", "r²SCAN single point with band energies, 4 runs (8 atoms, 72 k-points): from 6 s (bands at 23 k-points) to 31 s (bands at 138 k-points) on 4 vCPUs, summing to 68 s.", "r²SCAN+SOC single point with band energies, 2 runs (8 atoms, 48 k-points): 5 s (bands at 15 k-points) and 8 s (with a search for the band edges over many further k-points) on 16 vCPUs (AMD EPYC).", "Together these used 18 vCPU-minutes."]}}